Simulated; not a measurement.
{"formula": "Y2NpO6", "space_group": "Immm", "property": "relaxed structure and formation energy", "method": {"name": "r²SCAN", "program": "dft", "known_error": "On compounds of Pa to Cm in our tests, with or without rVV10, it missed over 50 measured formation enthalpies by 0.07 to 0.08 eV per atom and 147 volumes by 2.2% on average."}, "notes": ["A learned potential took the relaxation's first steps, and DFT finished it. No distortion of lower symmetry was looked for, except any that an order of spins or orbitals brings, so the crystal may be unstable against one.", "The values with spin–orbit coupling rest on a further run, with no atom moved and the spins started along c. All the others leave it out. With Pa to Cm we haven't tested the coupling's effect on the formation energy against measurement, and it can differ much between functionals and between programs.", "The hull is built from a list of measured and predicted phases of these elements, in the same method. Most of those were relaxed by a learned potential and then loosely by DFT, which in a few left the potential's cell as it was.", "In our tests the cohesive energies of 22 transition metals missed by 0.4 eV per atom on average, and a compound carries its elements' errors in proportion.", "In our tests the cohesive energies of Th to Cm missed by up to 1 eV per atom.", "A label such as O1 counts that element's sites, in the structure's order.", "The formation energy is relative to hcp Y (ferromagnetic in r²SCAN, unlike the real metal; the moments lower that metal by about 40 meV per Y atom), α-Np and O₂ molecules.", "A partly filled 5f shell has several states in r²SCAN, and a calculation can end in one that is up to 0.1 eV per atom above the lowest, with another gap and another ranking of the magnetic orders.", "The moments on neptunium are the spins alone, without the orbital moment, which opposes the spin and is usually as large or larger. The real moments on neptunium, and their order, may be quite different, or they may vanish.", "Neptunium has no stable isotope, so this crystal is radioactive.", "With spin–orbit coupling a gap in r²SCAN is usually too narrow, so it needn't be nearer the real one than the gap without.", "r²SCAN can choose the wrong magnetic order, or give one to a crystal that really has none."], "caution": "Some of these results are doubtful; see the notes after them.", "structure": {"cell": {"a": 3.872, "b": 5.301, "c": 10.925}, "sites": [["Y", "4i", 0, 0, 0.3359], ["Np", "2a", 0, 0, 0], ["O", "4h", 0, 0.2688, 0.5], ["O", "8l", 0, 0.2417, 0.1555]], "relaxed_in": "r²SCAN", "before_relaxation": {"source": "a calculated one, made by putting other elements into a structure from the Materials Project or the Crystallography Open Database and relaxing it with the learned potential PET-OMat", "space_group": "Immm", "cell": {"a": 3.859, "b": 5.334, "c": 11.033}, "sites": [["Y", "4i", 0, 0, 0.335], ["Np", "2a", 0, 0, 0], ["O", "4h", 0, 0.2674, 0.5], ["O", "8l", 0, 0.2417, 0.1557]]}}, "values": {"formation_energy_eV_per_atom": -3.553, "energy_above_hull_meV_per_atom": 0, "cohesive_energy_eV_per_atom": 6.85, "band_gap_eV": 0.63, "gap_is_direct": false, "least_direct_gap_eV": 0.8, "density_g_per_cm3": 7.57, "volume_Å3_per_atom": 12.46, "magnetic_order": "ferromagnetic", "kind_of_order_is_decided_in_this_method": false, "net_moment_μB_per_formula_unit": 1.0, "formation_energy_with_spin_orbit_eV_per_atom": -3.58, "band_gap_with_spin_orbit_eV": 0.46, "dimensions_of_bonding": 3, "is_polar": false, "nearest_neighbours_Å": {"Np–O": 2.13, "Y–O": 2.29}, "neighbours": {"Y": "8 O (2 at 2.29, 2 at 2.35 and 4 at 2.37 Å) [YO₈ cube]", "Np": "8 O (4 at 2.13 and 4 at 2.29 Å) [NpO₈ cube]", "O1": "2 Y at 2.29 Å and 2 Np at 2.29 Å", "O2": "1 Np at 2.13 Å and 3 Y (1 at 2.35 and 2 at 2.37 Å)"}, "shortest_distances_of_other_pairs_Å": {"Y–Y": 3.58, "Y–Np": 3.67, "Np–Np": 3.87}, "lowest_mixture_of_other_formulas": [{"formula": "Y6NpO12", "space_group": "R-3", "share_of_atoms": 0.704, "formation_energy_eV_per_atom": -3.783, "structure_is_by_analogy": true}, {"formula": "NpO3", "space_group": "I4/mcm", "share_of_atoms": 0.296, "formation_energy_eV_per_atom": -2.971, "structure_is_by_analogy": true}], "energy_above_that_mixture_meV_per_atom": -10}, "notes_on_the_results": {"notes": ["Another state ties with parallel spins, which are shown by convention.", "Through its 8 O, Y shares edges with 7 Y and 5 Np. Through its 8 O, Np shares edges with 10 Y and 2 Np.", "Another structure of this formula, one from Alexandria in space group P4_2/mnm, lies 2 meV per atom above the crystal, which counts as a tie, and its volume is about 18% larger.", "The magnetic order is undecided, since the lowest states are too close to rank with confidence.", "The gap depends on the order: in r²SCAN and on the same k-points, another state, with opposed spins and no net moment, has a gap that is 0.09 eV wider.", "The band gap is indirect, from Γ to a point near k = (0.35, 0, 0.42). Both edges of the gap belong to the majority spin. The least direct gap within one spin lies at the zone-boundary point k = (0, 0, 1). r²SCAN puts the filled 5f levels of neptunium too high and the empty ones too low, so the real gap may be much wider than r²SCAN's, as it was by 1.5 to 2 eV in our tests of three dioxides. Here k is in the reciprocal axes of the conventional cell."]}, "run_times": {"relaxation_and_ground_state": ["r²SCAN single point, 11 runs: from 4 s (9 atoms, 160 k-points, light settings) to 94 s (9 atoms, 384 k-points, spin-polarised) on 4 vCPUs, summing to 5.2 min.", "r²SCAN single point (9 atoms, 96 k-points, spin-polarised): 4 s on one H100 GPU.", "r²SCAN single point, 16 runs (spin-polarised): from 8 s (36 atoms, 40 k-points, light settings) to 3.3 min (36 atoms, 80 k-points, light settings) on 16 vCPUs, summing to 14 min.", "r²SCAN relaxation (9 atoms, 160 k-points, spin-polarised, 8 steps): 48 s on 4 vCPUs (AMD EPYC).", "r²SCAN single point with band energies, 4 runs (9 atoms, spin-polarised): from 13 s (120 k-points, bands at 17 k-points) to 57 s (480 k-points, bands at 173 k-points) on 4 vCPUs, summing to 2.4 min.", "r²SCAN+SOC single point with band energies, 2 runs (9 atoms, 120 k-points): 33 s (bands at 17 k-points) and 3.4 min (with a search for the band edges over many further k-points) on 4 vCPUs.", "Together these used 4.7 vCPU-hours and 4 s of an H100."]}}